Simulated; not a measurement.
{"material": "amorphous SiO₂/largely crystalline HfO₂ with an oxide layer of Y", "family": "dipole layers between amorphous silica and largely crystalline hafnia", "design": {"dopant": "Y", "codopant": null, "share": 50}, "added_cations_1e14_per_cm2": {"Y": 7.26}, "method": "Learned potentials made this structure. NEP89 quenched the two films, and PET-MAD relaxed them, and then, with every mass set to 25 u, melted the middle of the stack at 5000 K, held it at 3200 K for 4.5 ps, cooled it to 1400 K in 9 ps and then to 100 K, and relaxed it. r²SCAN at 500 eV (PAW, Γ point, dipole correction) then relaxed it for up to 12 steps, towards 0.12 eV/Å. Atoms tagged 0 stayed where the potentials put them, and those tagged 2 moved as one body. The undoped stacks' and crystalline oxides' values were calculated beforehand in the DFT code, with the same PAW files. A threshold shift is the vacuum step of a blank, which is the same stack with a layer of HfO₂, less this stack's.", "check_against_measurements": "This method missed its check: for six elements, differences between mean shifts were 0.32 V off, where 0.25 was allowed and predicting no change gives 0.44. That supports a large change's direction, and not its size. The other quantities are unchecked. Measured with Y alone, in other stacks: −0.14 V for 0.1 nm of its oxide, and −0.22 V for 0.7 nm (Zheng et al., IEEE Transactions on Electron Devices, 2022).", "limits": "There is no silicon channel, gate metal or fixed charge, and the layer was put at the interface by hand. The potentials have no explicit long-range electrostatics. PET-MAD's energies favour large dipoles more than r²SCAN's do, so it probably exaggerates differences between layers. The slab's free faces can set its gap. The melt's height is fixed by an assumed volume for each oxide, which the added thickness mostly repeats.", "note": "This is one small glass. Its step scatters from glass to glass by 0.6 to 1.2 V, depending on the layer, so only the mean of many is a prediction. A state's shares are as the DFT code divides it among the atoms, and another division would give other shares.", "zero_of_the_shifts": "The blank only adds HfO₂ to HfO₂, which should shift nothing, yet its vacuum step lies 0.26 ± 0.05 V from that of the stack with no layer, for an unknown cause. So the zero of these shifts is unsure by about that much, and those from the blank were mostly more negative than the measured ones.", "threshold_shift_of_all_cells_V": {"mean": -0.468, "standard_error": 0.07, "cells": 128, "mean_from_the_stack_with_no_layer": -0.203}, "r2SCAN": {"vacuum_step_hafnia_less_silica_eV": -0.487, "slab_gap_eV": 3.768, "highest_filled_state_shares": {"Si": 0.0, "O": 0.94, "Hf": 0.06, "Y": 0.0}, "lowest_empty_state_shares": {"Si": 0.0, "O": 0.39, "Hf": 0.6, "Y": 0.01}, "threshold_shift_V": -0.673, "largest_force_left_eV_per_angstrom": 1.327, "dopants": {"Y": {"effective_coordination_number": 4.71, "oxygen_bond_angstrom": 2.23, "share_of_its_oxygens_on_Si": 0.52, "share_of_its_oxygens_on_Hf": 0.58}}, "Si_O_Si_bridges": 38, "oxygens_on_one_Si": 20, "O_O_bonds": 0}, "structure_from_the_learned_potentials": {"cell_angstrom": [10.5, 10.5, 30.0], "elements": "Si Si O O Si O Si O Si Si O O O O O O Si O O Si O O Si O O O O O Si O O O O Si O O Si Si O O Si O Si Si O O Si Si O O O O O O Si O O O O O O O Si O O Si O Si Si O O Si O O O O O O Hf O Hf O O O Hf O O O O O O O Hf O O Hf O O O Hf O Hf Hf Hf Hf O Hf O Hf Hf O Hf O O O O O Hf O O Hf Hf O O Hf Hf O O O O O O O O O Hf Hf O O O Hf O Hf Hf O Y Y Y O Y O O O O Y O O O O Y Y O Y O", "tags": "01010000111000011101111001001111111001100001110001010110001110011110111022211112211121111122122211112122122121122121211221212111121112221121111211111111111111111111", "positions_angstrom": [[4.026, 0.804, 6.435], [7.359, 2.36, 15.02], [7.85, 9.579, 5.589], [5.437, 9.115, 11.379], [6.425, 9.243, 6.346], [7.815, 1.216, 8.802], [9.622, 6.257, 6.264], [5.628, 2.714, 9.082], [6.357, 7.835, 11.759], [2.555, 0.328, 11.517], [0.776, 7.705, 13.555], [0.784, 2.546, 5.744], [5.471, 4.987, 5.795], [0.204, 5.222, 5.564], [9.85, 6.064, 7.883], [4.303, 6.818, 9.563], [6.95, 2.098, 9.892], [2.106, 10.11, 10.092], [6.724, 6.075, 7.856], [5.915, 6.355, 9.311], [10.372, 4.497, 10.028], [3.422, 4.475, 10.352], [0.746, 2.323, 13.367], [9.876, 7.841, 5.917], [8.093, 5.905, 5.754], [5.853, 0.083, 13.448], [2.8, 4.302, 5.683], [1.184, 4.244, 7.756], [8.936, 4.478, 16.656], [6.506, 1.056, 11.039], [1.71, 6.274, 9.136], [1.928, 2.0, 9.506], [5.792, 2.086, 15.386], [4.686, 4.003, 9.394], [5.903, 4.905, 10.011], [3.598, 0.368, 7.968], [8.024, 10.09, 8.712], [2.928, 6.059, 10.182], [5.792, 6.78, 12.821], [4.524, 2.376, 6.279], [1.084, 0.961, 6.047], [5.212, 10.276, 5.962], [9.383, 9.387, 6.158], [9.099, 8.901, 11.487], [7.45, 3.274, 13.719], [4.053, 0.891, 11.51], [1.238, 4.073, 6.145], [2.177, 0.593, 8.757], [4.113, 4.438, 7.936], [4.266, 4.046, 16.114], [6.049, 7.687, 5.948], [2.176, 6.528, 11.591], [2.629, 0.649, 5.566], [8.44, 9.544, 10.16], [4.834, 2.585, 16.585], [6.734, 9.429, 7.949], [9.28, 9.691, 7.764], [1.032, 0.646, 7.635], [8.074, 3.081, 10.485], [1.481, 1.468, 12.102], [6.832, 7.239, 10.301], [10.432, 10.447, 5.466], [4.257, 4.004, 6.378], [10.202, 7.75, 11.144], [10.028, 2.855, 12.465], [0.622, 6.803, 12.157], [9.829, 10.03, 12.362], [0.467, 5.274, 8.776], [5.468, 0.166, 11.907], [7.812, 8.373, 12.41], [2.47, 9.738, 12.711], [6.55, 6.152, 6.262], [5.556, 9.85, 23.723], [8.022, 8.431, 22.38], [3.006, 9.974, 23.836], [9.582, 9.344, 19.877], [2.181, 4.674, 18.532], [0.108, 1.023, 21.745], [9.822, 0.298, 16.205], [0.029, 10.002, 23.879], [9.858, 1.428, 23.526], [4.135, 8.253, 14.918], [0.331, 8.156, 21.851], [4.646, 0.124, 19.307], [9.625, 4.765, 23.393], [0.297, 7.274, 17.895], [9.15, 2.906, 19.522], [2.818, 6.76, 20.028], [3.946, 2.973, 19.999], [6.899, 3.046, 20.938], [3.118, 6.632, 23.764], [8.046, 4.579, 22.209], [5.679, 1.923, 19.885], [0.622, 3.09, 23.672], [8.491, 6.457, 23.854], [6.778, 10.036, 22.153], [3.395, 1.714, 16.826], [9.794, 5.609, 19.828], [5.273, 5.369, 21.624], [2.335, 6.751, 17.9], [5.586, 1.375, 21.917], [9.28, 7.531, 19.246], [4.261, 8.314, 23.274], [1.951, 3.086, 22.147], [0.803, 9.718, 13.69], [2.774, 8.341, 21.86], [1.662, 10.037, 22.23], [4.274, 6.074, 18.002], [4.313, 1.128, 23.527], [9.469, 0.761, 19.463], [0.432, 4.775, 21.825], [9.683, 8.106, 23.431], [0.431, 6.517, 23.735], [5.998, 4.819, 19.173], [2.851, 4.879, 21.919], [3.015, 8.65, 17.96], [5.839, 1.818, 24.534], [4.084, 4.996, 19.827], [1.36, 2.684, 20.208], [8.708, 3.037, 24.235], [6.987, 6.406, 22.336], [7.861, 4.518, 19.971], [8.097, 0.947, 22.805], [9.235, 9.079, 15.371], [4.38, 5.015, 23.428], [6.305, 6.499, 17.893], [7.834, 8.054, 17.977], [5.264, 8.639, 21.501], [5.53, 8.143, 18.927], [3.537, 3.092, 23.597], [7.218, 0.307, 20.086], [7.604, 6.607, 20.38], [10.429, 3.968, 17.23], [5.61, 6.844, 23.71], [2.791, 1.223, 22.005], [1.744, 6.541, 22.165], [6.626, 9.739, 18.334], [2.134, 9.997, 20.194], [6.069, 4.37, 24.214], [5.808, 9.92, 16.576], [3.774, 8.76, 19.926], [5.718, 2.346, 17.934], [0.344, 4.075, 19.241], [6.898, 2.884, 23.295], [10.205, 5.599, 12.609], [10.47, 2.422, 10.335], [8.485, 4.373, 12.247], [0.002, 7.198, 15.618], [2.046, 6.101, 16.006], [3.544, 9.76, 16.134], [8.106, 5.211, 17.886], [8.116, 0.893, 15.085], [9.242, 5.52, 15.492], [0.414, 0.937, 18.029], [6.967, 9.403, 14.783], [1.654, 3.362, 14.144], [6.278, 6.71, 15.972], [8.446, 0.267, 17.763], [0.288, 1.181, 14.483], [2.072, 3.882, 16.157], [4.664, 6.3, 14.698], [1.222, 9.623, 15.691], [2.545, 1.266, 19.047], [8.137, 3.142, 16.248]]}, "structure_after_r2SCAN": {"cell_angstrom": [10.5, 10.5, 30.0], "elements": "Si Si O O Si O Si O Si Si O O O O O O Si O O Si O O Si O O O O O Si O O O O Si O O Si Si O O Si O Si Si O O Si Si O O O O O O Si O O O O O O O Si O O Si O Si Si O O Si O O O O O O Hf O Hf O O O Hf O O O O O O O Hf O O Hf O O O Hf O Hf Hf Hf Hf O Hf O Hf Hf O Hf O O O O O Hf O O Hf Hf O O Hf Hf O O O O O O O O O Hf Hf O O O Hf O Hf Hf O Y Y Y O Y O O O O Y O O O O Y Y O Y O", "tags": "01010000111000011101111001001111111001100001110001010110001110011110111022211112211121111122122211112122122121122121211221212111121112221121111211111111111111111111", "positions_angstrom": [[4.026, 0.804, 6.435], [7.691, 2.461, 14.617], [7.85, 9.579, 5.589], [5.792, 9.242, 11.131], [6.425, 9.243, 6.346], [7.815, 1.216, 8.802], [9.622, 6.257, 6.264], [5.628, 2.714, 9.082], [6.57, 7.92, 11.647], [2.777, 0.162, 11.447], [0.904, 7.957, 13.351], [0.784, 2.546, 5.744], [5.471, 4.987, 5.795], [0.204, 5.222, 5.564], [9.85, 6.064, 7.883], [4.382, 6.853, 9.479], [6.975, 2.161, 9.894], [2.2, 10.048, 10.033], [6.724, 6.075, 7.856], [5.977, 6.356, 9.307], [10.292, 4.502, 9.961], [3.45, 4.525, 10.336], [1.018, 2.483, 13.034], [9.876, 7.841, 5.917], [8.093, 5.905, 5.754], [5.752, -0.119, 13.455], [2.8, 4.302, 5.683], [1.184, 4.244, 7.756], [9.205, 4.63, 16.182], [6.679, 1.244, 11.205], [1.728, 6.253, 9.125], [1.878, 1.968, 9.527], [6.08, 2.37, 14.918], [4.701, 4.018, 9.393], [5.917, 4.915, 10.009], [3.598, 0.368, 7.968], [8.024, 10.09, 8.712], [3.015, 6.114, 10.113], [5.855, 7.008, 12.715], [4.524, 2.376, 6.279], [1.084, 0.961, 6.047], [5.212, 10.276, 5.962], [9.383, 9.387, 6.158], [9.287, 8.989, 11.401], [7.864, 3.341, 13.314], [4.222, 0.816, 11.338], [1.238, 4.073, 6.145], [2.177, 0.593, 8.757], [4.113, 4.438, 7.936], [4.627, 4.392, 15.611], [6.049, 7.687, 5.948], [2.393, 6.753, 11.478], [2.629, 0.649, 5.566], [8.48, 9.571, 10.134], [5.178, 2.938, 16.123], [6.734, 9.429, 7.949], [9.28, 9.691, 7.764], [1.032, 0.646, 7.635], [8.143, 3.19, 10.266], [1.782, 1.218, 12.244], [6.995, 7.19, 10.241], [10.432, 10.447, 5.466], [4.257, 4.004, 6.378], [10.377, 7.86, 10.982], [10.408, 2.919, 11.976], [0.853, 6.997, 12.023], [9.978, 10.198, 12.169], [0.467, 5.274, 8.776], [5.628, 0.188, 11.876], [8.039, 8.388, 12.348], [2.748, 9.544, 12.603], [6.55, 6.152, 6.262], [5.926, 10.33, 23.214], [8.392, 8.911, 21.872], [3.377, 10.453, 23.328], [10.054, 9.884, 19.409], [2.613, 5.199, 17.983], [0.473, 1.547, 21.235], [10.154, 0.696, 15.907], [0.4, 10.481, 23.371], [10.228, 1.907, 23.018], [3.876, 8.053, 15.315], [0.653, 8.56, 21.298], [5.091, 0.59, 18.871], [9.995, 5.244, 22.885], [0.754, 7.752, 17.427], [9.589, 3.423, 19.061], [3.305, 7.272, 19.375], [4.328, 3.461, 19.523], [7.334, 3.477, 20.412], [3.488, 7.111, 23.255], [8.416, 5.059, 21.701], [6.021, 2.416, 19.409], [0.992, 3.57, 23.164], [8.861, 6.936, 23.346], [7.148, 10.515, 21.645], [3.767, 2.081, 16.371], [10.188, 6.09, 19.296], [5.653, 5.821, 21.128], [2.886, 7.351, 17.085], [5.956, 1.854, 21.409], [9.813, 8.054, 18.816], [4.631, 8.793, 22.766], [2.321, 3.566, 21.639], [1.004, 9.979, 13.537], [3.144, 8.82, 21.352], [2.033, 10.516, 21.721], [4.77, 6.522, 17.272], [4.683, 1.607, 23.018], [9.789, 1.295, 19.08], [0.793, 5.257, 21.314], [10.053, 8.586, 22.923], [0.801, 6.996, 23.227], [6.358, 5.312, 18.717], [3.222, 5.358, 21.411], [3.42, 9.291, 17.518], [6.209, 2.297, 24.026], [4.438, 5.472, 19.249], [1.783, 3.195, 19.683], [9.079, 3.516, 23.727], [7.357, 6.885, 21.828], [8.263, 4.974, 19.484], [8.467, 1.426, 22.297], [9.807, 9.388, 14.992], [4.751, 5.494, 22.92], [6.781, 6.986, 17.496], [8.304, 8.523, 17.576], [5.65, 9.109, 21.017], [5.936, 8.55, 18.51], [3.907, 3.571, 23.089], [7.621, 0.775, 19.663], [7.998, 7.066, 19.852], [10.761, 4.333, 16.722], [5.98, 7.323, 23.202], [3.161, 1.702, 21.497], [2.115, 7.02, 21.657], [6.973, 10.166, 17.959], [2.5, 10.471, 19.729], [6.439, 4.849, 23.706], [6.154, 10.215, 16.206], [4.13, 9.208, 19.422], [6.11, 2.807, 17.441], [0.785, 4.592, 18.716], [7.268, 3.364, 22.787], [10.536, 5.74, 12.476], [10.296, 2.379, 9.92], [8.866, 4.53, 11.924], [0.163, 7.24, 15.293], [2.13, 6.26, 15.515], [3.984, 10.169, 15.482], [8.409, 5.454, 17.361], [8.308, 0.958, 14.713], [9.322, 5.646, 14.966], [0.715, 1.449, 17.621], [7.423, 9.362, 14.614], [1.991, 3.526, 13.691], [6.84, 7.44, 15.544], [8.741, 0.713, 17.389], [0.303, 1.623, 14.234], [2.362, 4.162, 15.668], [5.067, 6.453, 14.652], [1.702, 10.318, 15.373], [2.896, 1.672, 18.534], [8.569, 3.177, 15.845]]}, "run_times": ["melt and quench of 2 cells with the learned potential PET-MAD, 64 runs (164 atoms): 2,638 to 8,267 s each on 4 vCPUs (AMD EPYC, Intel Xeon).", "r²SCAN relaxation, 128 runs (164 atoms): 107 to 719 s each on 16 vCPUs (AMD EPYC, Intel Xeon).", "HSE06 single point, 4 runs (164 atoms): 399 to 619 s each on 16 vCPUs (AMD EPYC, Intel Xeon)."]}